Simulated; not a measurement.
{"formula": "Y4SiAs2Se", "space_group": "I-4m2", "property": "orbital make-up of the electronic states", "method": {"name": "r²SCAN, with Löwdin's projections of the states", "program": "our DFT code", "known_error": "In our tests on 61 crystals, our DFT code and VASP agreed within 0.05 eV on a centre and 1 point on a share nine times in ten, but another choice of orbitals often changes a share by 10 to 60% of itself, and typically moves a centre by 0.1 eV, or by 0.3 for an early metal's d and 0.7 for a metal's p."}, "notes": ["Our DFT code projects the states on free atoms' orbitals, made orthogonal by Löwdin's method, and our own script averages over energy, so counts and shares are approximate.", "A shell's centre is the mean energy of the middle 80% of its filled states, over all its element's atoms, and its marks are the means around their 10% and 90% points. Its count includes its share of the bonds, so a formally empty shell has one too.", "Energies are from the Fermi level, and states are counted down to −17 eV. A shell may have gaps between its marks, so its centre is a mean and needn't be a level. Weight in a distant band can pull a mark far out, and the centre too.", "Densities of states are of both spins, and are converged to about 5%, except beside narrow peaks and in dips. Those at the Fermi level are averaged over about 0.1 eV, so beside a steep edge they take in its tail.", "The rest of the states lies in shells that aren't named, such as most elements' outer s, or in no orbital, as between the atoms. Most metals' empty p shells aren't projected on, so their neighbours' counts and shares take in part of that weight.", "The d shell of Y is wide enough to take in part of the neighbours' states, so its weight in the filled states and at the Fermi level can be too high.", "These states are calculated without spin–orbit coupling, which would split Se 4p."], "structure": {"cell": {"a": 5.816, "c": 11.648}, "sites": [["Y", "4e", 0, 0, 0.2487], ["Y", "4f", 0, 0.5, 0.0038], ["Si", "2a", 0, 0, 0], ["As", "2b", 0, 0, 0.5], ["As", "2c", 0, 0.5, 0.25], ["Se", "2d", 0, 0.5, 0.75]], "relaxed_in": "r²SCAN", "starting_structure": "a calculated one from the Alexandria database"}, "values": {"filled_shells": {"Y 4d": {"electrons_per_atom": 2.0, "centre_eV": null, "lower_mark_eV": null, "upper_mark_eV": -0.8}, "Si 3p": {"electrons_per_atom": 3.2, "centre_eV": -1.28, "lower_mark_eV": -3.0, "upper_mark_eV": -0.6}, "As 4s": {"electrons_per_atom": 1.5, "centre_eV": -10.58, "lower_mark_eV": -10.9, "upper_mark_eV": -10.0}, "As 4p": {"electrons_per_atom": 4.0, "centre_eV": -2.47, "lower_mark_eV": -3.6, "upper_mark_eV": -1.4}, "Se 4p": {"electrons_per_atom": 4.6, "centre_eV": -4.25, "lower_mark_eV": -4.9, "upper_mark_eV": -2.8}}, "states_at_the_fermi_level_per_eV_per_atom": 0.12, "mean_states_per_eV_per_atom_in_ranges_from_the_fermi_level": {"−1.5 to 0 eV": 0.5, "−0.3 to 0 eV": 0.13, "0 to 0.3 eV": 0.12, "0 to 1.5 eV": 0.24}, "shares_at_the_fermi_level_percent": {"Y 4d": 55, "Si 3p": 25, "As 4p": 15, "Se 4p": 2, "the rest": 3}, "states_at_the_fermi_level_per_eV_per_atom_of_its_element": {"Y 4d": 0.13, "Si 3p": 0.24, "As 4s": 0.001, "As 4p": 0.071, "Se 4p": 0.02}}, "ground_state": {"method": "r²SCAN", "program": "our DFT code", "energy_above_hull_meV_per_atom": 29, "magnetic_order": "none"}, "notes_on_the_results": {"notes": ["Part of Y 4d lies far down, among the s bands, which pull its lower mark down to −8.2 eV, and can pull its centre too, which comes out at −2.72 eV, so neither is given as a value.", "Within 1.5 eV of the Fermi level the density of states, per eV and atom and averaged over about 0.1 eV, is highest (0.81) at −1.35 eV. It stays above half of that from −1.53 to −0.63 eV, which reaches beyond those 1.5 eV. Within 1.5 eV of the Fermi level it is lowest (0.11) at +0.05 eV."]}, "run_times": {"this_property": ["Our DFT code, r²SCAN single point with density of states (8 atoms, 7×7×7 k-mesh, 13×13×13 k-mesh for the density of states): 29 s on 16 vCPUs (AMD EPYC)."]}}